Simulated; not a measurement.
{"formula": "Na2SmTbSe4", "space_group": "P2/m", "property": "Bader charges", "method": {"name": "r²SCAN+rVV10, with Bader's analysis of the density", "program": "our DFT code", "known_error": "In our tests on ten compounds of lanthanides with 4f in the core, our DFT code's charge on the lanthanide was 0.03 to 0.08 e higher than VASP's, and no other element's differed by more."}, "notes": ["A Bader charge is not an oxidation state: in a salt it's usually smaller, and in an alloy it also counts how the atoms share the space.", "Our own script averages the atoms' charges, and gives any maximum of the density on a bond between two like atoms of a non-metal or metalloid to those atoms.", "The remaining notes are on the crystal's structure and ground state.", "Sm and Tb are calculated as trivalent, with their 4f electrons held in the core, so those moments and levels are left out. Their PAW files are pslibrary's, regenerated with an added f projector that was set by agreement with VASP.", "Sm's empty 4f level may really lie below the conduction band, and narrow the gap.", "The gap in r²SCAN+rVV10 is usually too narrow, unless a real 4f level lies inside it."], "values": {"mean_charges_e": {"Na": 0.86, "Sm": 1.87, "Tb": 1.89, "Se": -1.37}, "mean_basin_volumes_Å3": {"Na": 9.5, "Sm": 18.3, "Tb": 16.9, "Se": 37.8}}, "structure": {"cell": {"a": 7.199, "b": 4.156, "c": 7.276, "beta": 109.25}, "sites": [["Na", "1a", 0, 0, 0], ["Na", "1e", 0.5, 0.5, 0], ["Sm", "1f", 0, 0.5, 0.5], ["Tb", "1g", 0.5, 0, 0.5], ["Se", "2m", 0.2491, 0, 0.7366], ["Se", "2n", 0.2587, 0.5, 0.2653]], "relaxed_in": "r²SCAN+rVV10", "starting_structure": "a calculated one from the Alexandria database"}, "ground_state": {"method": "r²SCAN+rVV10", "program": "our DFT code", "energy_above_hull_meV_per_atom": 1, "magnetic_order_without_4f_moments": "none"}, "run_times": {"this_property": ["Our DFT code, r²SCAN+rVV10 single point with Bader charges (8 atoms, 200 k-points): 43 s on 4 vCPUs (Intel Xeon)."]}}